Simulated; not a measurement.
{"formula": "AgCuCdSiSe4", "space_group": "I-4", "property": "point defect", "of": {"defect": "Se vacancy"}, "method": {"name": "HSE06 supercell at one k-point, with the atoms held where r²SCAN left them after a search in PBEsol, and corrected for its size", "program": "VASP 6.6.1, with our DFT code for the band gap and the permittivities, and pydefect 0.10.1 for the correction", "known_error": "Seven anion vacancies' levels were 0.5 eV from measured ones on average."}, "notes": ["Charges from +2 to −2 were calculated, in a supercell of 48 atoms whose images lie 10.8 Å apart. There, at one mean-value k-point, away from Γ, VASP relaxed 14 defect structures with PBEsol, and then, with r²SCAN, the best at each charge that the defect held. A relaxation stops, often at its first step in the second functional, once it is predicted to gain under 4 meV more in the first or 8 meV in the second, and that gain is counted. One that runs out of steps may have up to 50 meV left. The size correction (after Kumagai and Oba) uses a static permittivity of 10.1 to 11.6 by axis.", "Only the nearest neighbours are listed, so longer bonds may be left out.", "The remaining notes are on the crystal's structure and ground state.", "r²SCAN puts Cu's and Ag's filled d levels too high, so such a compound's gap is typically 0.6 to 1.1 eV too narrow, and can close."], "caution": "Some of these results are doubtful; see the notes after them.", "structure": {"cell": {"a": 5.832, "c": 11.269}, "sites": [["Ag", "2a", 0, 0, 0], ["Cu", "2b", 0, 0, 0.5], ["Cd", "2c", 0, 0.5, 0.25], ["Si", "2d", 0, 0.5, 0.75], ["Se", "8g", 0.2054, 0.2622, 0.6265]], "relaxed_in": "r²SCAN", "starting_structure": "a calculated one from the Open Quantum Materials Database"}, "values": {"host_band_gap_eV": 1.37, "stable_charges": [2, 0], "transition_levels": [{"charges": "+2/0", "above_valence_band_eV": 0.35, "below_conduction_band_eV": 1.02}]}, "ground_state": {"method": "r²SCAN", "program": "our DFT code", "energy_above_hull_meV_per_atom": 12, "magnetic_order": "none"}, "notes_on_the_results": {"notes": ["VASP then ran HSE06 on five of the defect's structures and on the perfect cell, with the atoms held. Those are the states that were stable in r²SCAN or might become so, and the hybrid hasn't tested any other charge. The valence-band top is the perfect cell's highest level, moved by r²SCAN's step from its k-point to the true top, and the gap of 1.4 eV is HSE06's by our DFT code.", "As the Fermi level rises through the gap, the defect's charge goes from +2 to 0. (+2/0) lies 0.35 eV above the valence-band top and 1.02 eV below the conduction-band bottom. It takes more than one electron at once (negative U), and there the charge +1 lies 0.39 eV higher. No negative state was found to be stable in the gap (though the crossing (0/−1) lies only 0.06 eV inside the conduction band).", "Counting from the valence-band top, the study from r²SCAN's energies, in the same gap, has (+2/0) at 0.26 eV; (0/−1) at 1.29 eV.", "At a charge of +2, its nearest Si (at first 2.30 Å away) moves about 0.6 Å outwards, its nearest Cu (at first 2.41 Å away) moves about 0.7 Å outwards, its nearest Ag (at first 2.63 Å away) moves about 0.6 Å outwards, and its nearest Cd (at first 2.69 Å away) moves about 0.8 Å outwards. At a charge of 0, one Ag atom nearby moves 1.4 Å towards the site, and then has 1 Si at 2.55 Å, 1 Cd at 2.88 Å and 2 Se at 2.99 Å.", "Not every starting structure settled in the search for a distortion that traps an electron at a charge of +2, so a lower state at a charge of +1 may have been missed."]}, "run_times": {"this_property": ["Our DFT code, r²SCAN single point (8 atoms, 4×4×4 k-mesh): 8 s on 4 vCPUs (AMD EPYC).", "Our DFT code, HSE06 single point with band energies (8 atoms, 75 k-points, bands at 1 k-point): 58 s on 16 vCPUs (AMD EPYC).", "Our DFT code, r²SCAN single point with band energies (8 atoms, 5×5×5 k-mesh, bands at 4 k-points): 15 s on 4 vCPUs (AMD EPYC).", "Our DFT code, r²SCAN DFPT Γ-point phonons, permittivity and Born charges with their ground state (8 atoms, 200 k-points, further k-points of its own for the field's response): 75 s on 16 vCPUs (AMD EPYC).", "pydefect, finite-size charge corrections, 22 runs: 2 to 3 s each on 4 vCPUs, summing to 51 s.", "Its runs, timed or not, include those on the perfect crystal, and the semilocal search for the defect's structures."]}}